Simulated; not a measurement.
{"fragment": "Rh(CH2CHCHCH)", "formula": "RhC4H5", "face": "Rh(111)", "about": "Part of a network of reactions for the thermal atomic layer deposition of Rh on itself. The slab was cut from the crystal at rev-vdW-DF2's lattice (a = 3.811 Å), and is 6.6 Å thick, with its lowest 50% of atoms held. In rev-vdW-DF2's tests of this slab with Cl, CO and an adatom, a finer k-mesh than the energies' moved an energy of adsorption by up to 0.01 eV (0.6%), a wider cell (where the site was the same) by 0.04 eV (2.1%), and more held layers by 0.06 eV (3.0%), where the percentages are of those energies' mean size. The clean slab has no moment in rev-vdW-DF2, but r²SCAN+rVV10 has a magnetic state that is 3 meV an atom lower, which isn't used.", "method": "Plane-wave PAW DFT. rev-vdW-DF2 made the structures and vibrations, from starts that learned potentials proposed, and r²SCAN+rVV10, optB88-vdW and RPBE are single points on those structures. optB88-vdW is close kin to rev-vdW-DF2, so their agreement shows little, and RPBE has no dispersion, so it binds large fragments too weakly. A star marks what is adsorbed. Each fragment is alone in its cell on a clean face, where a film that grows is crowded and rough. Energies are electronic, with no zero-point energy unless they say so. The slab is Rh64, with its lowest 32 atoms held, in a cell of 1.01 nm² by 22.5 Å, with a dipole correction. Its k-mesh is 2×2 shifted for structures and 3×3 shifted for energies, which are extrapolated from a Gaussian smearing of 0.2 eV. Each energy had a search for lower electronic states. rev-vdW-DF2's also tested for a magnet, and the other methods have spin only where it found one. Free molecules and solids were relaxed in rev-vdW-DF2 too, in cells and meshes of their own, and each method has one cutoff for them and the slab. Atoms count as bonded within 1.22 times the sum of their covalent radii plus 0.1 Å, and hollows of different stacking aren't told apart. Wavenumbers are with the slab held still, so by the reduced mass the stretch of a bond to one of its atoms is too low, by up to about half where that atom is much the lighter.", "search": "The learned potential PET-MAD relaxed 112 starts, which were made by docking it at random sites. It then tried 96 changes to the lowest. Another learned potential relaxed 144 more starts. DFT relaxed 5 of the proposed structures.", "known_errors": ["Against 9 binding energies of H, O and small molecules on Ru, Rh and Ir, derived from measurements, the mean absolute error was 0.33 eV (29% of the mean size) in rev-vdW-DF2, 0.49 (43%) in r²SCAN+rVV10, 0.33 (29%) in optB88-vdW and 0.29 (25%) in RPBE. In rev-vdW-DF2, all of them were too strong. RPBE's error is mostly that of NH₃ and two alkanes, which it binds too weakly or not at all. In rev-vdW-DF2, 7 differences between them of over 0.2 eV (0.61 on average) were 25% off, and 100% had the right sign. So rev-vdW-DF2 missed our pass mark (0.2 eV and 25%, with differences under 50% off and 85% right in sign). Trends between faces are barely tested. No measured case had a halogen, a precursor or a large ligand, or was on Mo or a compound.", "In all 26 whole reactions that were checked against tabulated enthalpies (of metal halides, carbonyls and RuO₄), all four methods put the way from the gaseous precursor to the film too far uphill, by a mean 1.6 to 1.9 eV a molecule (47% to 57% of the mean size). Their spread doesn't show this error, and how it's shared among the steps is unknown.", "A random 75 early fragments were searched again, about three times as hard and from another seed. In rev-vdW-DF2 that found a state over 0.1 eV lower (3% of a mean formation energy) in 6 of them, by at most 0.8 eV. The larger ones among them had had about 50 to 65 starts on PET-MAD, where later ones have 112."], "first_starts_that_became_something_else_on_PET-MAD": {"RhH(CH2CCHCH)*": 2, "Rh(CHCHCHCH)* + H*": 2, "RhH(CH2CHCHC)*": 1}, "formation_energy_eV": {"reaction": "Rh(solid) + 4 CH4(g) → Rh(CH2CHCHCH)* + 5.5 H2(g)", "rev-vdW-DF2": 4.18, "r²SCAN+rVV10": 4.46, "optB88-vdW": 4.16, "RPBE": 5.64, "range": "1.48 eV, 32% of their mean size (0.30 eV without RPBE)", "signs": "agree"}, "in_rev-vdW-DF2": {"bonded": "Rh to 3 Rh; C to 1 Rh (×4)", "bonds_to_the_slab_Å": {"Rh1–Rh(s)": [2.47, 2.55, 2.63], "C2–Rh(s)": [2.08], "C4–Rh(s)": [2.18], "C6–Rh(s)": [2.17], "C8–Rh(s)": [2.15]}, "own_bonds_Å": {"Rh1–C2": 1.97, "C2–C4": 1.46, "C4–C6": 1.44, "C6–C8": 1.47}, "bader_charge_e": -0.16, "bader_charges_e": {"Rh1": 0.12, "C2": -0.2, "C4": -0.09, "C6": -0.08, "C8": -0.1}, "work_function_eV": {"clean": 5.43, "with_it": 4.54}, "d_band_centre_of_the_bonded_atoms_when_clean_eV": -1.77, "largest_move_of_a_slab_atom_Å": 0.19, "wavenumbers_cm-1": "87 97 103 164 174 284 342 387 441 472 511 544 653 715 851 860 896 942 1026 1096 1156 1187 1245 1378 1406 2902 2952 2954 2976 3034", "poses_and_their_eV_above_it_on_the_structures_mesh": [["Rh to 3 Rh; C to 1 Rh (×4)", 0.0], ["Rh to 3 Rh; C to 1 Rh (×4)", 0.11], ["Rh to 3 Rh; C to 1 Rh (×3)", 0.17], ["Rh to 3 Rh; C to 1 Rh (×4)", 0.17], ["Rh to 3 Rh; C to 1 Rh (×3)", 0.25]], "structure_Å": "Rh1 0.00 0.00 2.04; C2 1.94 0.37 2.14; H3 2.18 1.27 2.73; C4 2.97 -0.67 2.17; H5 3.97 -0.33 2.48; C6 2.79 -2.10 2.12; H7 1.78 -2.49 2.30; C8 3.90 -3.06 2.18; H9 4.85 -2.63 2.53; H10 3.66 -4.01 2.67; Rh(s) -1.16 1.04 0.02; Rh(s) 0.17 -1.38 0.00; Rh(s) 1.57 1.01 0.19; Rh(s) 2.91 -1.34 0.09; Rh(s) 4.24 -3.66 0.15"}, "run_times": ["a search for a fragment's poses with the learned potential PET-MAD (74 atoms): 1,036 s on 16 vCPUs (Intel Xeon).", "relaxations with a learned potential, and not DFT (74 atoms): 27 s on one shared H100.", "rev-vdW-DF2 relaxation of a slab, 6 runs (64 to 74 atoms): 27 to 411 s each on 16 vCPUs (AMD EPYC, Intel Xeon).", "rev-vdW-DF2 single point on a slab, with a search for lower electronic states, 3 runs (64 to 74 atoms): 21 to 465 s each on 16 vCPUs (AMD EPYC, Intel Xeon).", "r²SCAN+rVV10 single point on a slab, with a search for lower electronic states, 2 runs (64 to 74 atoms): 103 to 153 s each on 16 vCPUs (AMD EPYC).", "optB88-vdW single point on a slab, with a search for lower electronic states, 2 runs (64 to 74 atoms): 43 to 53 s each on 16 vCPUs (AMD EPYC).", "RPBE single point on a slab, with a search for lower electronic states, 2 runs (64 to 74 atoms): 26 to 195 s each on 16 vCPUs (AMD EPYC, Intel Xeon).", "rev-vdW-DF2 force constants of an adsorbate by finite differences in the DFT code, 2 runs (74 atoms): 546 to 738 s each on 16 vCPUs (Intel Xeon)."]}